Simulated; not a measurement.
{"series": "Loss of OMe from Si(OMe)ₙMe₄₋ₙ as a radical, in the gas", "what_changes": "the number of OMe ligands, n", "about": "These values are gathered from the members' own records, and the series may have further members that aren't given here. A pair of members is compared in the methods that have both. The methods disagree on it if two put it in opposite orders, each by more than any stated margin, and it's otherwise too close to tell if one is within that margin. Signs are counted likewise. A percentage is null where the mean size is within the margin. Agreement between methods doesn't show that they're right.", "quantities": [{"quantity": "the reaction's enthalpy at 298 K, in kJ/mol", "methods_and_checks": ["Single points, in Gaussian bases, on PBE0-D3(BJ) structures, with shared vibrational and spin–orbit terms. CCSD(T) is in a triple-zeta basis, with MP2's correction to quadruple zeta. A member may never have been made. The check that follows covers only the members that are marked as within it. On 36 measured main-group bond enthalpies (nearly all to H, halogens or alkyls, and none of them to Ga or In), ωB97M-V is off by a mean of 10 kJ/mol (3.1%), and passes the marks that were set beforehand."], "members": [{"member": "SiMe3(OMe)", "ωB97M-V": 492.1, "PBE0-D3(BJ)": 458.9, "r²SCAN-D4": 455.4, "ωB97M(2)": 493.7, "CCSD(T)": 494.7}, {"member": "SiMe2(OMe)2", "ωB97M-V": 506.5, "PBE0-D3(BJ)": 472.9, "r²SCAN-D4": 469.4, "ωB97M(2)": 508.0, "CCSD(T)": 510.4}, {"member": "SiMe(OMe)3", "ωB97M-V": 512.7, "PBE0-D3(BJ)": 478.7, "r²SCAN-D4": 475.1, "ωB97M(2)": 513.0, "CCSD(T)": 517.6}, {"member": "Si(OMe)4", "ωB97M-V": 520.0, "PBE0-D3(BJ)": 486.7, "r²SCAN-D4": 480.6, "ωB97M(2)": 519.8, "CCSD(T)": 525.5}], "agreement": {"margin": 4.0, "all methods": {"on_each_member's_sign": {"agree": 4, "disagree": 0}, "on_each_pair's_order": {"agree": 6, "disagree": 0}}, "PBE0-D3(BJ) against ωB97M-V": {"on_each_member's_sign": {"agree": 4, "disagree": 0}, "on_each_pair's_order": {"agree": 6, "disagree": 0}, "mean_difference": -33.5, "mean_absolute_difference_as_percent_of_the_mean_size": 6.6, "mean_absolute_difference_in_changes_between_members_as_percent_of_their_mean_size": 3.0}, "r²SCAN-D4 against ωB97M-V": {"on_each_member's_sign": {"agree": 4, "disagree": 0}, "on_each_pair's_order": {"agree": 6, "disagree": 0}, "mean_difference": -37.7, "mean_absolute_difference_as_percent_of_the_mean_size": 7.4, "mean_absolute_difference_in_changes_between_members_as_percent_of_their_mean_size": 9.6}, "ωB97M(2) against ωB97M-V": {"on_each_member's_sign": {"agree": 4, "disagree": 0}, "on_each_pair's_order": {"agree": 6, "disagree": 0}, "mean_difference": 0.8, "mean_absolute_difference_as_percent_of_the_mean_size": 0.2, "mean_absolute_difference_in_changes_between_members_as_percent_of_their_mean_size": 7.3}, "CCSD(T) against ωB97M-V": {"on_each_member's_sign": {"agree": 4, "disagree": 0}, "on_each_pair's_order": {"agree": 6, "disagree": 0}, "mean_difference": 4.22, "mean_absolute_difference_as_percent_of_the_mean_size": 0.8, "mean_absolute_difference_in_changes_between_members_as_percent_of_their_mean_size": 10.8}}}, {"quantity": "the length of the bond that breaks, in Å", "methods_and_checks": ["Relaxed in PBE0-D3(BJ), in the DFT code. On 33 measured gas-phase bond lengths, PBE0-D3(BJ) is off by a mean of 0.009 Å (0.5%), and passes the marks that were set beforehand."], "members": [{"member": "SiMe3(OMe)", "PBE0-D3(BJ)": 1.656}, {"member": "SiMe2(OMe)2", "PBE0-D3(BJ)": 1.648}, {"member": "SiMe(OMe)3", "PBE0-D3(BJ)": 1.642}, {"member": "Si(OMe)4", "PBE0-D3(BJ)": 1.625}]}]}